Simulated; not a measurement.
{"formula": "Ba3CaIr2O9", "space_group": "C2/c", "property": "dielectric response", "method": {"name": "PBEsol+U (U = 2.5 eV on Ir) perturbation theory, at 0 K, in its magnetic order and averaged over that order's domains", "program": "dft", "known_error": "In our tests of PBEsol on magnetic insulators, nearly all with a U, the electronic permittivity was typically 17% above the measured one (17 crystals, whose mean errors ran from 5 to 40%), and the static one typically 15% off, mostly too high, and at worst by about 43% (19, many measured at room temperature), but no tested crystal had a moment on a 4d or 5d metal."}, "notes": ["HSE06, or a U, can also open a gap in a crystal that is really a metal, and an insulator's response then doesn't apply to it.", "The remaining notes are on the crystal's structure and ground state.", "The crystal's structure is within 0.1 Å of space group P6_3/mmc.", "Without a U, r²SCAN can turn an insulating oxide or halide with moments into a metal.", "The magnetic orders were compared without spin–orbit coupling, which is strong on Ir, and can change which is lowest.", "r²SCAN can give a metal moments that are too large, or that the real one lacks, and can choose the wrong order."], "caution": "Some of these results are doubtful; see the notes after them.", "structure": {"cell": {"a": 5.895, "b": 10.217, "c": 14.572, "beta": 90.3}, "sites": [["Ba", "4e", 0, -0.0001, 0.25], ["Ba", "8f", 0.001, 0.3333, 0.5863], ["Ca", "4a", 0, 0, 0], ["Ir", "8f", 0.0022, 0.3332, 0.1638], ["O", "4e", 0, 0.4886, 0.25], ["O", "8f", 0.0041, 0.1795, 0.0882], ["O", "8f", 0.2268, 0.4103, 0.4131], ["O", "8f", 0.2334, 0.2554, 0.2515], ["O", "8f", 0.2354, 0.4104, 0.09]], "relaxed_in": "r²SCAN", "starting_structure": "a calculated one from the Materials Project"}, "values": {"static_permittivity": null, "electronic_permittivity": null, "ionic_permittivity": null, "refractive_index": null, "principal_refractive_indices": null, "birefringence": null, "reflectance_below_the_gap": null, "electronic_polarisability_Å3_per_formula_unit": null, "static_permittivity_tensor": null, "electronic_permittivity_tensor": null, "born_charges_e": null, "infrared_active_frequencies_cm-1": null, "permittivity_that_each_adds": null, "other_optical_frequencies_cm-1": null, "highest_polar_longitudinal_frequency_cm-1": null}, "ground_state": {"method": "r²SCAN", "program": "dft", "energy_above_hull_meV_per_atom": 8, "magnetic_order": "antiferromagnetic"}, "notes_on_the_results": {"notes": ["In r²SCAN the gap is under 0.3 eV, so the crystal was relaxed again in PBEsol+U, with a U of 2.5 eV on Ir. These results are for that crystal, and the structure that is given is the one from which it began. The new cell is 2.0% smaller, with the space group P2/c, and its gap on the k-mesh is 0.20 eV. Any axes, sites and symmetries in these results are that group's.", "The numbers that follow are only as calculated, and are too unsure to count as results. In PBEsol+U the least direct gap is only 0.22 eV, under our limit of 0.3 eV, below which the response to a field may not be converged.", "The k-mesh may be coarse for the vibrations. It wasn't refined further, since a small error in their forces would change the static permittivity by under 4%.", "Electronic permittivity ε∞, with the ions held: 15.61 along b, and from 15.29 to 27.42 in the plane of a and c, with a mean of 19.44. Well below the gap and above the vibrations, the mean gives a refractive index of 4.409, and the birefringence is 1.326. The least direct gap is only 0.22 eV in PBEsol+U, whose gaps are usually too narrow, so the electronic permittivity and the figures that grow with it may be too large. In our tests r²SCAN's ε∞ was 7% above measurement in GaAs, but 29% in Cu₂O, whose band edge has d states.", "Born charges in e, as means over directions, with their range over an element's sites: Ba +2.37 to +3.11, Ca +4.21 to +4.24, Ir +3.70, O −2.82 to −1.19.", "Static permittivity, with the ions free and the cell held: 30.4 along b, and from 30.5 to 52.1 in the plane of a and c, with a mean of 37.7. Of the 18.2 that the ions add to the mean permittivity, 3.12 comes from the vibration at 73 cm⁻¹ (kinetic energy 68% Ba, 19% Ir and 11% O) and 2.57 from that at 97 cm⁻¹ (57% Ba, 31% Ir and 11% O). The lowest vibration that adds 0.1 or more is at 37 cm⁻¹ (38% Ba, 29% Ir and 28% O), and adds 0.19. The polar vibrations' mean frequency, weighted by what each adds and taken over inverse squares, is 95 cm⁻¹.", "Optical vibrations at Γ, without the longitudinal shift, run from 37 to 769 cm⁻¹, and number 177. The lowest optical vibration's kinetic energy is 38% Ba, 29% Ir and 28% O, and the highest one's 96% O. With the field that a long polar wave brings, the polar vibrations reach 693 cm⁻¹ at most, so the highest frequency is still the 769 of one that isn't polar.", "The crystal has no gap in r²SCAN, and a separate run found one of 1.00 eV in HSE06. That gap is without spin–orbit coupling, which could narrow or close it.", "The remaining notes are on the crystal's structure and ground state.", "Another structure of this formula, one from the Materials Project in space group P-3m1, lies 5 meV per atom below the crystal.", "In its magnetic order, a distortion strains the crystal by up to 0.5% and shifts atoms by up to 0.06 Å, which is averaged out in the structure that is given.", "By the formula's charges, its Ir has four 5d electrons, and in an octahedron spin–orbit coupling usually leaves such an ion with no moment (J = 0). So the real crystal may well have no moments on Ir, and no order of them. In our tests K₂OsBr₆ and Ba₂YIrO₆ kept their moments even with the coupling, though both are really non-magnetic (Warzanowski et al., doi:10.1103/PhysRevB.108.125120, 2023; and Hammerath et al., arXiv:1707.06027, 2017)."]}, "run_times": {"this_property": ["PBEsol+U single point, 11 runs (60 atoms, spin-polarised): from 21 s (12 k-points) to 2.2 min (48 k-points) on 16 vCPUs (AMD EPYC), summing to 7.5 min.", "PBEsol+U search for the lowest filling of the orbitals, 2 runs (60 atoms, 4 k-points, spin-polarised, light settings): 3.0 to 5.8 min each on 16 vCPUs (AMD EPYC).", "PBEsol+U relaxation, 3 runs (60 atoms, spin-polarised): from 72 s (24 k-points, 2 steps) to 3.2 min (24 k-points, 9 steps) on 16 vCPUs (AMD EPYC), summing to 6.7 min.", "PBEsol+U single point with band energies, 2 runs (60 atoms, 48 k-points, spin-polarised): 5.7 min (bands at 125 k-points) and 6.6 min (bands at 123 k-points) on 16 vCPUs.", "PBEsol+U DFPT Γ-point phonons, permittivity and Born charges with their ground state (60 atoms, 48 k-points, further k-points of its own for the field's response, spin-polarised): 6.0 h on 16 vCPUs (Intel Xeon).", "Together these used 105 vCPU-hours."]}}